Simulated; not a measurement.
{"formula": "Sr4Zr3TiO12", "space_group": "P-1", "property": "point defect", "of": {"defect": "N on O's site", "site": ["O", "2i", 0.2417, 0.7264, 0.5309]}, "method": {"name": "HSE06 supercell at one k-point, with the atoms held where r²SCAN left them after a search in PBEsol, and corrected for its size", "program": "VASP 6.6.1, with our DFT code for the band gap and the permittivities, and pydefect 0.10.1 for the correction", "known_error": "Only two deep acceptors' levels were checked, which were 0.06 and 0.13 eV deeper than measured."}, "notes": ["Only the nearest neighbours are listed, so longer bonds may be left out.", "In such a compound of Ti, HSE06's gap may be too wide as well as too narrow, and the levels' depths err with it.", "The remaining notes are on the crystal's structure and ground state.", "In a wide-gap oxide of Ti, V, Nb, Ta, Mo or W, the gap in r²SCAN is typically 0 to 15% below the measured edge of absorption, by our tests."], "caution": "Some of these results are doubtful; see the notes after them.", "values": {"host_band_gap_eV": 4.24, "stable_charges": null, "transition_levels": [{"charges": "+3/-1", "above_valence_band_eV": null, "below_conduction_band_eV": null}]}, "structure": {"cell": {"a": 5.736, "b": 5.742, "c": 8.138, "alpha": 89.94, "beta": 89.97, "gamma": 89.94}, "sites": [["Sr", "2i", 0.0022, 0.4805, 0.7416], ["Sr", "2i", 0.4975, 0.9778, 0.7421], ["Zr", "1a", 0, 0, 0], ["Zr", "1b", 0, 0, 0.5], ["Zr", "1e", 0.5, 0.5, 0], ["Ti", "1h", 0.5, 0.5, 0.5], ["O", "2i", 0.0636, 0.9849, 0.2511], ["O", "2i", 0.2023, 0.7017, 0.9663], ["O", "2i", 0.2417, 0.7264, 0.5309], ["O", "2i", 0.2735, 0.241, 0.5287], ["O", "2i", 0.2985, 0.2022, 0.9694], ["O", "2i", 0.4424, 0.4916, 0.2592]], "relaxed_in": "r²SCAN", "starting_structure": "a calculated one from the Materials Project"}, "ground_state": {"method": "r²SCAN", "program": "our DFT code", "energy_above_hull_meV_per_atom": 14, "magnetic_order": "none"}, "notes_on_the_results": {"notes": ["Charges from +3 to −1 were calculated, in a supercell of 80 atoms whose images lie 11.5 Å apart. There, at one mean-value k-point, away from Γ, VASP relaxed 20 defect structures with PBEsol, and then, with r²SCAN, the best at each charge that the defect held. A relaxation stops, often at its first step in the second functional, once it is predicted to gain under 4 meV more in the first or 8 meV in the second, and that gain is counted. One that runs out of steps may have up to 50 meV left. The size correction (after Kumagai and Oba) uses a static permittivity of 65 to over 200 by axis. Of three sites it is on the one that is lowest at a charge of −1, by 0.05 and 0.49 eV in PBEsol. Its other charges were started only there, and on another site its levels may differ. Of the six sites that O has, only three were calculated.", "VASP then ran HSE06 on five of the defect's structures and on the perfect cell, with the atoms held. Those are the states that were stable in r²SCAN or might become so, and the hybrid hasn't tested any other charge. The valence-band top is the perfect cell's highest level, moved by r²SCAN's step from its k-point to the true top, and the gap of 4.2 eV is HSE06's by our DFT code.", "The study in r²SCAN has these doubts. The closed shell at a charge of +1 came out unstable beside a stable open one, from whose structure it wasn't started. So a lower form or spin of it may have been missed, and its energy and levels aren't settled. That charge may be the lowest in mid-gap, so the energy there isn't settled. The hybrid ran only on its structures, so a level beside a charge of +1 isn't settled here either.", "As the Fermi level rises through the gap, the defect's charge seems to go from +3 to −1. (+3/−1) isn't settled, and came out 1.96 eV above the valence-band top and 2.28 eV below the conduction-band bottom. It takes more than one electron at once (negative U), and there the charge +2 lies 0.06 eV higher, +1 lies 0.24 eV higher and 0 lies 0.20 eV higher.", "Counting from the valence-band top, the study from r²SCAN's energies, in the same gap, has (+3/+2) at 1.80 eV; (+2/−1) at 1.87 eV. Not all of that study's levels are settled.", "At a charge of −1, it has 1 Ti at 1.85 Å, 1 Zr at 2.08 Å and 2 Sr at 2.65 to 2.71 Å, where O had 1 Ti at 1.99 Å, 1 Zr at 2.11 Å and 2 Sr at 2.61 to 2.68 Å. At a charge of +3, it has 2 O at 1.45 Å, 1 Ti at 1.95 Å and 1 Sr at 2.77 Å, where O had 1 Ti at 1.99 Å, 1 Zr at 2.11 Å and 2 Sr at 2.61 to 2.68 Å (of which 1 Sr is now 4.10 Å away and 1 Zr is now 3.37 Å away), and lies 1.4 Å off the site."]}, "run_times": {"this_property": ["Our DFT code, r²SCAN single point (20 atoms, 36 k-points): 22 s on 4 vCPUs (Intel Xeon Platinum 8488C).", "Our DFT code, HSE06 single point (20 atoms, 24 k-points): 62 s on 16 vCPUs (AMD EPYC).", "Our DFT code, r²SCAN single point with band energies (20 atoms, 64 k-points, bands at 4 k-points): 23 s on 4 vCPUs (Intel Xeon Platinum 8488C).", "Our DFT code, r²SCAN DFPT Γ-point phonons, permittivity and Born charges with their ground state (20 atoms, 36 k-points, further k-points of its own for the field's response): 3.0 min on 4 vCPUs (Intel Xeon 6975P-C).", "Our DFT code, r²SCAN DFPT Γ-point phonons with their ground state (20 atoms, 150 k-points): 2.1 min on 16 vCPUs (AMD EPYC).", "pydefect, finite-size charge corrections, 25 runs: 2 to 3 s each on 4 vCPUs (AMD EPYC), summing to 55 s.", "Its runs, timed or not, include those on the perfect crystal, and the semilocal search for the defect's structures."]}}